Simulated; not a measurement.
{"formula": "HgAl2Se4", "space_group": "I-4", "property": "Pockels effect", "method": {"name": "r²SCAN perturbation theory for χ⁽²⁾, the Raman tensors, the Born charges and the vibrations at Γ, in a clamped cell at 0 K and at low optical frequency", "program": "The DFT code, with our own scripts for combining those by Veithen, Gonze and Ghosez's formula", "known_error": "In our tests on ten bulk crystals with gaps over 1.5 eV in r²SCAN, a main entry was typically 16% from the measured one and 0.6 to 1.3 times it, but three or four times off against films of AlN and GaN, and other entries were rougher."}, "notes": ["r is in Voigt's notation, with x, y and z along a, b and c. Symmetry gives the entries that aren't listed, and all change sign in the inverted crystal.", "Each largest value is over all polarisations of the light and directions of the field. The field's sense, which isn't given, is the one that makes r positive, and its parts' signs follow that.", "A field E changes the refractive index n by −n³rE/2.", "The tests that give the known error had no compound of Hg.", "The values leave out spin–orbit coupling.", "The remaining notes are on the crystal's structure and ground state.", "The gap in r²SCAN is typically 20 to 30% too narrow, by our tests.", "With spin–orbit coupling a gap in r²SCAN is usually too narrow, so it needn't be nearer the real one than the gap without."], "caution": "The crystal's structure or ground state is in some doubt; see the notes after the results.", "structure": {"cell": {"a": 5.811, "c": 10.819}, "sites": [["Hg", "2a", 0, 0, 0], ["Al", "2b", 0, 0, 0.5], ["Al", "2c", 0, 0.5, 0.25], ["Se", "8g", 0.2279, 0.2307, 0.6377]], "relaxed_in": "r²SCAN", "starting_structure": "a measured one from the Crystallography Open Database"}, "values": {"largest_r_pm_per_V": 6.26, "largest_n3r_pm_per_V": 99.9, "largest_n3r_over_the_permittivity_along_the_field_pm_per_V": 9.2, "of_the_largest_r": {"light_polarised": "at θ = 53° from z and φ = −41° from x", "field": "at θ = 59° from z and φ = −38° from x", "electrons_part_pm_per_V": 3.62, "ions_part_pm_per_V": 2.64, "clamped_permittivity_along_the_field": 11.1, "vibrations_that_give_most": [{"frequency_cm-1": 50, "part_pm_per_V": 2.17, "kinetic_energy": "48% on Se and 46% on Hg"}, {"frequency_cm-1": 53, "part_pm_per_V": 0.72, "kinetic_energy": "55% on Hg, 34% on Se and 11% on Al"}]}, "of_the_largest_n3r_over_the_permittivity": {"light_polarised": "at θ = 59° from z and φ = −41° from x", "field": "at θ = 45° from z and φ = −38° from x", "refractive_index": 2.526, "r_pm_per_V": 6.11, "electrons_part_pm_per_V": 3.55, "ions_part_pm_per_V": 2.57, "clamped_permittivity_along_the_field": 10.7, "vibrations_that_give_most": [{"frequency_cm-1": 50, "part_pm_per_V": 1.62, "kinetic_energy": "48% on Se and 46% on Hg"}, {"frequency_cm-1": 53, "part_pm_per_V": 1.17, "kinetic_energy": "55% on Hg, 34% on Se and 11% on Al"}]}, "r_pm_per_V": {"r41": -5.48, "r63": -5.02, "r51": 1.07, "r13": 0.72}, "electrons_parts_pm_per_V": {"r41": -3.12, "r63": -2.9, "r51": 0.78, "r13": 0.72}, "ions_parts_pm_per_V": {"r41": -2.36, "r63": -2.12, "r51": 0.29, "r13": -0.01}, "refractive_indices_for_light_polarised": {"across c": 2.551, "along c": 2.459}}, "ground_state": {"method": "r²SCAN", "program": "dft", "energy_above_hull_meV_per_atom": 0, "magnetic_order": "none"}, "notes_on_the_results": {"notes": ["The electrons' response keeps r²SCAN's own gap, which is about 1.9 eV on its k-mesh, though a mesh can miss the band edges. The cell is clamped, as above its acoustic resonances, so the part that a piezoelectric strain adds is left out.", "The product n³r is largest for about the same light and field as r.", "The remaining notes are on the crystal's structure and ground state.", "Learned potentials relaxed some other structures of this formula and put them higher, and DFT didn't calculate them, so one may still be lower."]}, "run_times": {"this_property": ["r²SCAN DFPT Raman tensors and χ⁽²⁾ with their ground state (7 atoms, 4×4×4 k-mesh, 7×7×7 k-mesh for the density and further k-points of its own for the field's response): 2.1 min on 16 vCPUs (AMD EPYC).", "r²SCAN DFPT Γ-point phonons, permittivity and Born charges with their ground state (7 atoms, 75 k-points, 7×7×7 k-mesh for the density and further k-points of its own for the field's response): 49 s on 16 vCPUs (AMD EPYC).", "Together these used 47 vCPU-minutes."]}}